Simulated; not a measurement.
{"reaction": "W(OiPr)6 + H2O → W(OH)(OiPr)5 + iPrOH", "what": "Exchange of OiPr in hexaisopropoxotungsten with H2O, in the gas", "ligands": {"OiPr": "isopropoxo", "OH": "hydroxo"}, "about": "Each species is calculated as one uncharged molecule in vacuum, in its lowest form found, whatever its form in a real solid, liquid or vapour. Molecules are chosen to fill series, and some have never been made.", "series": ["Exchange of X in WX6 with H2O, in the gas"], "method": {"program": "The DFT code, in Gaussian basis sets, with all electrons and scalar relativity (X2C).", "structures": "Shapes, conformers and spins were searched with the learned potential OrbMol-v2. The lowest few of each spin were then relaxed in PBE0-D3(BJ), which also gave the harmonic vibrations. That used x2c-TZVPPall on C and H, and the energies' basis on other atoms.", "energies": "Single points on those structures, each with a search for lower electronic states, in x2c-TZVPPall (quadruple zeta from K on) with added diffuse functions, and with no counterpoise correction. Open shells are unrestricted, and so is a singlet where that lowers it. Each species has the spin that is lowest in ωB97M-V, which is the main method. ωB97M(2) is a double hybrid.", "thermal_terms": "An ideal gas at 1 bar, of rigid rotors with PBE0-D3(BJ)'s unscaled harmonic vibrations. The entropy of modes under about 100 cm⁻¹ is damped by Grimme's formula. Only one conformer counts, so entropies and free energies of floppy molecules are rough. All the methods share these terms, and the spin–orbit shift.", "charges_and_bond_orders": "Intrinsic charges and spin populations come from the DFT code's own form of intrinsic atomic orbitals, and bond orders are Wiberg–Mayer indices in similar orbitals.", "spin_orbit_coupling": "Its shift is that of self-consistent two-component PBE0, in a triple-zeta basis with spin–orbit core potentials on heavy atoms. A light degenerate radical has its first-order lowering instead, and a free F, Cl or Br atom has its hydride's shift plus that lowering (an atom's from the DFT code's built-in PBE atom)."}, "check_against_measurements": "This reaction counts as unchecked, as the check had too few cases like it. On 30 measured exchange enthalpies (nearly all the mean, per ligand, of replacing all of a centre's halides, methyls or hydrides with HF or water), ωB97M-V is off by a mean of 5 kJ/mol (11%), and passes the marks that were set beforehand.", "check_of_the_search": "Of 139 random reactions that were searched again, with 2.5 times the effort and other random starts, 0 of 263 species and 2 of 32 saddles came out over 4 kJ/mol lower. The largest fall in a barrier was 41 kJ/mol (13%). The reaction enthalpies moved by a mean of 0.1 kJ/mol (0.04%). That leaves out 1 whose repeat hadn't ended.", "products_less_reactants": {"enthalpy_at_298_K_kJ_per_mol": {"ωB97M-V": 26.0, "PBE0-D3(BJ)": 19.9, "r²SCAN-D4": 20.5, "ωB97M(2)": 27.1}, "agreement": "The 4 values agree on its sign. They span 7 kJ/mol, or 28% of ωB97M-V's.", "its_parts_kJ_per_mol": {"ωB97M-V electronic energy": 25.0, "spin–orbit shift": 0.0, "PBE0-D3(BJ) zero-point energy": 4.7, "heating to 298 K": -3.6}, "PBE0-D3(BJ)_entropy_at_298_K_J_per_mol_K": 62, "ωB97M-V_Gibbs_energy_at_1_bar_kJ_per_mol": {"298 K": 8, "500 K": -6, "700 K": -21}, "D3(BJ)_dispersion's_part_of_PBE0's_value_kJ_per_mol": 22.9}, "barrier": {"path": "One step, in the reactant's spin, in which one molecule of the co-reactant binds to the centre, and passes a hydrogen to the leaving ligand's donor atom. No other mechanism was searched, and one may be faster. Any complex of the two reactants isn't calculated here. Where a Lewis acid meets a base such as NH3 or H2O, the barrier from their complex can be higher by 100 kJ/mol or more.", "search": "It's the lowest found in 48 tries with the learned potential OrbMol-v2, refined in PBE0-D3(BJ). Only the potential's own saddle, which lies close by, was followed downhill to both sides.", "check_against_measurements": "This kind of step is unchecked, as the check had no such case. A check on 9 measured activation energies (of β-hydride elimination from alkyls of B, Al and Ga, and of the decay of SiH4, Si2H6 and GeH4) missed its marks, as only 5 gave a saddle in PBE0. With ωB97M-V added for such saddles, 9 of the same cases give one, and ωB97M-V is off by a mean of 10 kJ/mol (6.3%), and most on Si2H6, whose saddle lies under its products. Its changes between like molecules are 83% off, and too few are clear for a verdict.", "from_the_separate_reactants_to_the_saddle_without_tunnelling": {"enthalpy_at_298_K_kJ_per_mol": {"ωB97M-V": 84.5, "PBE0-D3(BJ)": 86.0, "r²SCAN-D4": 76.9, "ωB97M(2)": 85.6}, "agreement": "The 4 values agree on its sign. They span 9 kJ/mol, or 11% of ωB97M-V's.", "its_parts_kJ_per_mol": {"ωB97M-V electronic energy": 87.3, "spin–orbit shift": -0.1, "PBE0-D3(BJ) zero-point energy": 5.5, "heating to 298 K": -8.2}, "PBE0-D3(BJ)_entropy_at_298_K_J_per_mol_K": -173, "ωB97M-V_Gibbs_energy_at_1_bar_kJ_per_mol": {"298 K": 136, "500 K": 169, "700 K": 201}, "D3(BJ)_dispersion's_part_of_PBE0's_value_kJ_per_mol": -17.6}, "saddle_in_PBE0-D3(BJ)": {"imaginary_wavenumber_cm⁻¹": 593, "breaking": [{"bond": "O–H", "length_Å": 1.158, "order": 0.44}, {"bond": "W–O", "length_Å": 2.216, "order": 0.41}], "forming": [{"bond": "O–H", "length_Å": 1.205, "order": 0.39}, {"bond": "W–O", "length_Å": 2.257, "order": 0.37}], "moving_hydrogen's_intrinsic_charge_e": 0.37, "centre's_intrinsic_charge_e": 2.02, "atoms_Å": "W 0.000 0.000 0.000; C 0.668 -0.389 -3.519; C 1.443 -1.185 -2.490; C 1.642 -2.625 -2.921; O 0.790 -1.211 -1.238; H 0.577 0.654 -3.221; H 1.187 -0.434 -4.479; H -0.336 -0.796 -3.649; H 2.427 -0.726 -2.374; H 2.210 -2.668 -3.853; H 2.189 -3.181 -2.158; H 0.679 -3.114 -3.080; C 3.555 1.239 0.835; C 2.921 0.786 -0.470; C 3.540 1.519 -1.646; O 1.534 1.040 -0.460; H 3.079 0.751 1.683; H 3.461 2.320 0.949; H 4.617 0.985 0.834; H 3.088 -0.293 -0.568; H 4.607 1.297 -1.716; H 3.065 1.242 -2.588; H 3.423 2.596 -1.514; C -1.310 -3.903 0.960; C -0.928 -2.943 -0.151; C -1.890 -3.023 -1.322; O -0.935 -1.639 0.368; H -2.308 -3.671 1.338; H -0.606 -3.836 1.790; H -1.311 -4.931 0.592; H 0.079 -3.183 -0.505; H -1.878 -4.021 -1.765; H -2.908 -2.807 -0.990; H -1.617 -2.296 -2.087; C -0.361 3.524 2.538; C 0.399 2.940 1.361; C 0.904 4.027 0.433; O -0.454 2.072 0.642; H -0.726 2.737 3.200; H 0.283 4.186 3.120; H -1.219 4.103 2.187; H 1.249 2.365 1.739; H 1.607 4.684 0.950; H 0.068 4.634 0.076; H 1.402 3.583 -0.427; C 0.607 -0.114 4.001; C 0.601 -1.024 2.792; C 1.629 -2.134 2.894; O 0.898 -0.268 1.636; H -0.159 0.654 3.897; H 1.579 0.372 4.114; H 0.399 -0.685 4.908; H -0.395 -1.455 2.666; H 2.632 -1.718 3.015; H 1.618 -2.747 1.992; H 1.415 -2.774 3.752; C -3.416 0.721 -2.183; C -2.263 1.483 -1.561; C -1.740 2.590 -2.452; O -1.220 0.581 -1.293; H -4.258 1.390 -2.371; H -3.109 0.277 -3.132; H -3.751 -0.082 -1.526; H -2.586 1.927 -0.613; H -0.892 3.080 -1.973; H -1.420 2.186 -3.414; H -2.520 3.332 -2.632; O -1.682 0.395 1.452; H -1.320 1.471 1.227; H -2.510 0.095 1.076"}}, "rates": {"method": "Transition-state theory for this one path, with no tunnelling or recrossing, for a free precursor molecule in 100 Pa of the co-reactant. It's capped where the step or its reverse would outrun the collisions of hard spheres 5 Å across. Where the two bind by over about 90 kJ/mol, most of the precursor can be held as their complex, and reacts more slowly than this. It's the forward rate alone, in the high-pressure limit, so a small molecule at a reactor's pressure can be far slower, and a surface far faster. The rates aren't checked against measurements, and an error of 10 kJ/mol changes one 8-fold at 300 °C. The methods share their entropies, whose error can be tenfold too, and isn't in the spread.", "200 °C": {"log10_of_the_rate_per_s": {"ωB97M-V": -8.2, "PBE0-D3(BJ)": -8.4, "r²SCAN-D4": -7.4, "ωB97M(2)": -8.3}, "spread_across_methods_in_powers_of_ten": 1.0, "in_ωB97M-V": {"set_by": "the saddle", "ΔH_kJ_per_mol": 84, "log10_of_the_prefactor_of_exp(−ΔH/RT)_per_s": 1.1}}, "300 °C": {"log10_of_the_rate_per_s": {"ωB97M-V": -6.4, "PBE0-D3(BJ)": -6.6, "r²SCAN-D4": -5.7, "ωB97M(2)": -6.5}, "spread_across_methods_in_powers_of_ten": 0.8, "in_ωB97M-V": {"set_by": "the saddle", "ΔH_kJ_per_mol": 84, "log10_of_the_prefactor_of_exp(−ΔH/RT)_per_s": 1.3}}, "400 °C": {"log10_of_the_rate_per_s": {"ωB97M-V": -5.1, "PBE0-D3(BJ)": -5.3, "r²SCAN-D4": -4.6, "ωB97M(2)": -5.2}, "spread_across_methods_in_powers_of_ten": 0.7, "in_ωB97M-V": {"set_by": "the saddle", "ΔH_kJ_per_mol": 85, "log10_of_the_prefactor_of_exp(−ΔH/RT)_per_s": 1.4}}}, "species": [{"species": "W(OiPr)6", "name": "hexaisopropoxotungsten", "formula": "C18H42O6W", "spin": "singlet", "starts_relaxed": {"by the learned potential": 88, "by DFT, until clearly higher": 2}, "in_PBE0-D3(BJ)": {"bonds_to_the_centre": [{"ligand": "OiPr", "count": 3, "distances_Å": {"W–O": 1.917}, "bond_order": 0.81, "relaxed_force_constant_N_per_m": 297, "ligand's_intrinsic_charge_e": -0.37}, {"ligand": "OiPr", "count": 3, "distances_Å": {"W–O": 1.878}, "bond_order": 0.91, "relaxed_force_constant_N_per_m": 358, "ligand's_intrinsic_charge_e": -0.3}], "angles_degrees": {"O–W–O": [83, 88, 92, 97, 169]}, "centre's_charge_e": {"intrinsic": 2.01, "Bader": 3.23}, "dipole_moment_D": 1.41, "highest_filled_level_eV": -7.34, "orbital_gap_eV": 6.05, "zero_point_energy_kJ_per_mol": 1550.6, "entropy_at_298_K_J_per_mol_K": 863, "strongest_harmonic_infrared_bands_[cm⁻¹,km/mol]": [[605, 560], [1021, 782], [1032, 335], [1155, 496], [1193, 452]], "atoms_Å": "W 0.000 0.000 0.000; C 0.200 -1.690 -3.321; C 0.942 -2.086 -2.060; C 1.152 -3.584 -1.968; O 0.220 -1.660 -0.931; H 0.092 -0.607 -3.375; H 0.739 -2.030 -4.208; H -0.795 -2.141 -3.326; H 1.920 -1.587 -2.064; H 1.739 -3.946 -2.814; H 1.675 -3.845 -1.047; H 0.188 -4.098 -1.971; C 3.016 2.161 -0.403; C 2.632 0.975 -1.266; C 3.061 1.157 -2.708; O 1.239 0.791 -1.230; H 2.724 1.987 0.632; H 2.515 3.062 -0.762; H 4.095 2.328 -0.437; H 3.118 0.079 -0.859; H 4.145 1.270 -2.779; H 2.762 0.299 -3.312; H 2.592 2.049 -3.128; C -2.401 -2.656 2.200; C -2.043 -2.161 0.814; C -3.261 -1.917 -0.054; O -1.310 -0.969 0.934; H -3.040 -1.930 2.707; H -1.503 -2.803 2.800; H -2.936 -3.606 2.139; H -1.394 -2.891 0.314; H -3.825 -2.842 -0.184; H -3.913 -1.173 0.408; H -2.960 -1.547 -1.034; C -0.523 1.261 3.529; C 0.376 1.833 2.450; C 0.463 3.344 2.502; O -0.109 1.449 1.189; H -0.571 0.175 3.446; H -0.141 1.523 4.517; H -1.535 1.658 3.429; H 1.377 1.397 2.558; H 0.877 3.670 3.458; H -0.529 3.785 2.386; H 1.102 3.720 1.702; C 1.638 -2.701 1.987; C 2.335 -1.601 1.209; C 3.632 -1.172 1.866; O 1.489 -0.483 1.105; H 0.728 -3.010 1.474; H 1.373 -2.342 2.984; H 2.291 -3.570 2.093; H 2.553 -1.976 0.201; H 3.435 -0.802 2.875; H 4.107 -0.372 1.297; H 4.328 -2.010 1.935; C -1.506 3.088 -1.583; C -1.341 1.708 -2.189; C -2.476 1.340 -3.121; O -1.270 0.754 -1.161; H -1.531 3.846 -2.368; H -2.436 3.144 -1.014; H -0.678 3.308 -0.908; H -0.387 1.673 -2.730; H -2.333 0.336 -3.523; H -3.428 1.365 -2.587; H -2.528 2.042 -3.955"}}, {"species": "H2O", "name": "water", "formula": "H2O", "smiles": "O", "spin": "singlet"}, {"species": "W(OH)(OiPr)5", "name": "hydroxopentaisopropoxotungsten", "formula": "C15H36O6W", "spin": "singlet", "starts_relaxed": {"by the learned potential": 56, "by DFT, until clearly higher": 2}, "in_PBE0-D3(BJ)": {"bonds_to_the_centre": [{"ligand": "OH", "count": 1, "distances_Å": {"W–O": 1.933}, "bond_order": 0.82, "relaxed_force_constant_N_per_m": 302, "ligand's_intrinsic_charge_e": -0.4}, {"ligand": "OiPr", "count": 2, "distances_Å": {"W–O": 1.876}, "bond_order": 0.92, "relaxed_force_constant_N_per_m": 363, "ligand's_intrinsic_charge_e": -0.29}, {"ligand": "OiPr", "count": 2, "distances_Å": {"W–O": 1.9}, "bond_order": 0.85, "relaxed_force_constant_N_per_m": 314, "ligand's_intrinsic_charge_e": -0.34}, {"ligand": "OiPr", "count": 1, "distances_Å": {"W–O": 1.921}, "bond_order": 0.8, "relaxed_force_constant_N_per_m": 273, "ligand's_intrinsic_charge_e": -0.38}], "angles_degrees": {"O–W–O": [82, 85, 87, 88, 90, 91, 93, 95, 96, 98, 169, 170, 176]}, "centre's_charge_e": {"intrinsic": 2.03, "Bader": 3.23}, "dipole_moment_D": 0.9, "highest_filled_level_eV": -7.35, "orbital_gap_eV": 5.75, "zero_point_energy_kJ_per_mol": 1328.0, "entropy_at_298_K_J_per_mol_K": 809, "strongest_harmonic_infrared_bands_[cm⁻¹,km/mol]": [[607, 406], [1019, 572], [1028, 468], [1155, 568], [1193, 352]], "atoms_Å": "W 0.000 0.000 0.000; O -1.770 0.460 -0.627; H -1.881 1.386 -0.847; C 4.188 0.144 0.283; C 3.000 -0.561 -0.334; C 3.141 -2.070 -0.318; O 1.828 -0.208 0.366; H 4.061 1.227 0.248; H 5.102 -0.111 -0.257; H 4.308 -0.157 1.326; H 2.865 -0.230 -1.372; H 3.251 -2.429 0.708; H 2.260 -2.537 -0.758; H 4.020 -2.374 -0.888; C -2.576 -2.914 0.309; C -1.191 -2.695 0.882; C -0.397 -3.978 1.014; O -0.486 -1.810 0.046; H -3.164 -3.550 0.973; H -2.512 -3.397 -0.668; H -3.090 -1.960 0.188; H -1.275 -2.213 1.864; H 0.598 -3.774 1.413; H -0.287 -4.460 0.040; H -0.905 -4.671 1.687; C 0.482 0.660 -4.056; C -0.139 -0.294 -3.057; C -0.052 -1.741 -3.501; O 0.515 -0.155 -1.822; H -0.031 0.598 -5.018; H 1.536 0.415 -4.210; H 0.419 1.688 -3.695; H -1.194 -0.032 -2.905; H -0.594 -1.889 -4.437; H 0.991 -2.027 -3.655; H -0.481 -2.395 -2.741; C 0.794 3.977 1.122; C 1.281 2.752 0.375; C 1.972 3.115 -0.926; O 0.187 1.909 0.098; H 0.315 3.694 2.060; H 1.628 4.644 1.350; H 0.069 4.525 0.516; H 1.988 2.203 1.010; H 2.286 2.217 -1.458; H 2.850 3.736 -0.737; H 1.288 3.671 -1.571; C -2.579 0.425 2.948; C -1.182 0.939 2.660; C -0.362 1.139 3.917; O -0.517 0.026 1.824; H -3.119 0.263 2.014; H -3.136 1.145 3.552; H -2.531 -0.520 3.494; H -1.256 1.893 2.123; H 0.637 1.501 3.669; H -0.841 1.866 4.577; H -0.260 0.195 4.457"}}, {"species": "iPrOH", "name": "isopropanol", "formula": "C3H8O", "smiles": "CC(C)O", "spin": "singlet"}], "run_times": ["search over shapes, conformers and spins, with the learned potential OrbMol-v2, 4 runs (3 to 67 atoms): 13 to 3,289 s each on 4 vCPUs (AMD EPYC, Intel Xeon).", "PBE0-D3(BJ) relaxations and vibrations, in the DFT code (67 atoms): 122 s on one H200.", "single points in four functionals, with PBE0's charges and bond orders, in the DFT code, 2 runs (67 to 70 atoms): 52 to 56 s each on one H200.", "PBE0-D3(BJ) relaxations and vibrations, in the DFT code, 2 runs (3 to 12 atoms): 7 to 21 s each on 4 vCPUs (AMD EPYC).", "single points in four functionals, with PBE0's charges and bond orders, in the DFT code, 2 runs (3 to 12 atoms): 13 to 40 s each on 4 vCPUs (AMD EPYC).", "PBE0-D3(BJ) relaxations and vibrations, in the DFT code (58 atoms): 2,105 s on 32 vCPUs (AMD EPYC).", "single points in four functionals, with PBE0's charges and bond orders, in the DFT code (58 atoms): 467 s on 32 vCPUs (AMD EPYC).", "PBE0 single points without and with spin–orbit coupling, in the DFT code, 3 runs (58 to 70 atoms): 44 to 75 s each on 32 vCPUs (AMD EPYC, Intel Xeon).", "PBE0 single points without and with spin–orbit coupling, in the DFT code, 2 runs (3 to 12 atoms): 3 to 5 s each on 4 vCPUs (AMD EPYC).", "search for the saddle point, with the learned potential OrbMol-v2 (70 atoms): 6,770 s on 4 vCPUs (AMD EPYC).", "PBE0-D3(BJ) saddle search and vibrations, in the DFT code (70 atoms): 99 s on one H200."]}